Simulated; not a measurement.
{"formula": "MnGaSe3", "space_group": "Pnma", "property": "lattice thermal conductivity", "of": {"temperature_K": 600}, "method": {"name": "the phonons' Boltzmann equation with three-phonon, four-phonon and isotope scattering but none by electrons or spins, and wave-like tunnelling between branches, on forces from r²SCAN", "program": "The DFT code, phono3py 4.13 and FourPhonon 1.3, with our own scripts for the force constants", "known_error": "In our test on six metals, against the lattice's part in published calculations that have the electrons' scattering, three came within 15% and three were about 2 to 4 times too high, and four carbides and nitrides that we checked for their high values were 4 to 9 times too high."}, "notes": ["The crystal is taken as perfectly ordered, and any mixing of its elements on one kind of site, as in a solid solution, would usually lower the conductivity, and greatly if their masses differ widely.", "The conductivity is a mean over directions, for the perfect lattice as it is at 0 K, whether or not that survives to this temperature.", "The force constants were fitted to the forces in 70 randomly displaced supercells, without the long-range forces of Born charges, which need a gap.", "The forces are those of the ferromagnetic state that was calculated, at 0 K. Heat that the spins carry is left out, and so is their scattering of phonons. That scattering would lower the lattice's part, above all where the spins are disordered.", "In r²SCAN the crystal has no gap, or one of under 0.1 eV. Heat that electrons carry, which is most of a good metal's, is left out, and so is their scattering of phonons. In our test, InAs, InSb and black phosphorus, whose calculated gaps are under 0.1 eV, came within 13% of their measured conductivities. Cu, TiC and θ-TaN came within 15% of the lattice's part in published calculations that have that scattering, but W was 4 times as high. Al was about 2 to 3.5 times as high as published even without it. TiN, HfN, TaC and NbC, which were checked for their high values, were 4 to 9 times as high as published lattice parts.", "The strongest bonds set the cubic forces' share, which says little of a loosely held atom.", "The carriers' medians are weighted by the heat that each mode carries, and that of the free path needn't be the product of the other two. These medians follow whichever modes still carry the heat, so more scattering can raise them.", "The carriers' speed along a direction is only its part that way, and the figures that name no direction are of the mean.", "Branches are counted from the lowest at each wavevector.", "The phonons' mesh has 325 wavevectors, and a listed mode's share of the heat is that of all its equivalent wavevectors together. The modes nearest Γ also stand for the longer waves that the mesh misses, so their shares, and those of the lowest frequencies, depend on the mesh.", "Tunnelling between branches is in the conductivity, and is left out of the shares of the heat and of the medians.", "An element's sites are numbered in the order in which the structure lists them.", "The heat capacity and the diffusivity too are the vibrations' alone.", "The supercells' electrons are smeared by 0.2 eV, which weakens any anomaly that comes from the Fermi surface.", "Wavevectors q are in the reciprocal axes of the conventional cell.", "The remaining notes are on the crystal's structure and ground state.", "Without a U, r²SCAN can turn an insulating sulfide or selenide with moments into a metal, as r²SCAN did GaV₄S₈ in our tests, though most such metals had no gap in HSE06 either.", "r²SCAN can give a metal moments that are too large, or that the real one lacks, and can choose the wrong order."], "caution": "Some of these results are doubtful; see the notes after them.", "structure": {"cell": {"a": 10.277, "b": 3.768, "c": 12.683}, "sites": [["Mn", "4c", 0.0983, 0.25, 0.1166], ["Ga", "4c", 0.2687, 0.25, 0.7976], ["Se", "4c", 0.0766, 0.25, 0.9063], ["Se", "4c", 0.0875, 0.25, 0.3247], ["Se", "4c", 0.2318, 0.25, 0.6102]], "relaxed_in": "r²SCAN", "starting_structure": "a calculated one from the Alexandria database"}, "values": {"conductivity_W_per_m_K": 1.1, "conductivity_by_axis_W_per_m_K": {"a": 0.68, "b": 2.1, "c": 0.68}, "isotopically_pure_conductivity_W_per_m_K": 1.1, "conductivity_in_100_nm_grains_W_per_m_K": 0.9, "conductivity_by_axis_within_one_100_nm_grain_W_per_m_K": {"a": 0.53, "b": 1.7, "c": 0.45}, "frequency_below_which_heat_is_carried_in_100_nm_grains_cm-1": {"50%": 45, "90%": 97}, "percent_of_heat_by_the_lowest_three_branches_in_100_nm_grains": 32, "lattice_thermal_diffusivity_mm2_per_s": 0.69, "isochoric_heat_capacity_MJ_per_m3_K": 1.66, "heat_carriers": {"median_free_path_nm": 9.2, "median_speed_km_per_s": 1.7, "median_lifetime_ps": 5.2, "percent_of_heat_capacity_that_carries_half_the_heat": 0.9}, "heat_carriers_along_the_best_direction": {"median_speed_km_per_s": 1.6, "median_lifetime_ps": 3.7, "percent_of_heat_capacity_that_carries_half_the_heat": 1.7}, "heat_carriers_along_the_worst_direction": {"median_speed_km_per_s": 1.7, "median_lifetime_ps": 37, "percent_of_heat_capacity_that_carries_half_the_heat": 0.03}, "frequency_below_which_heat_is_carried_cm-1": {"50%": 34, "90%": 91}, "percent_of_heat_by_frequency_cm-1": {"0 to 20": 29, "20 to 40": 27, "40 to 60": 18, "60 to 80": 11, "80 to 100": 8, "100 to 120": 3, "over 120": 3}, "percent_of_heat_by_branch": {"1": 17, "2": 18, "3": 7, "4": 7, "5": 13, "6": 4, "7 to 60": 34}, "modes_that_carry_the_most_heat": [{"branch": 1, "at": "q = (0, 0, 1/5)", "equivalent_wavevectors": 2, "frequency_cm-1": 10, "speed_km_per_s": 1.8, "lifetime_ps": 230, "percent_of_heat": 6.0}, {"branch": 5, "at": "q = (0, 1/13, 1/5)", "equivalent_wavevectors": 4, "frequency_cm-1": 32, "speed_km_per_s": 3.7, "lifetime_ps": 22, "percent_of_heat": 5.3}, {"branch": 2, "at": "q = (0, 1/13, 0)", "equivalent_wavevectors": 2, "frequency_cm-1": 13, "speed_km_per_s": 1.9, "lifetime_ps": 91, "percent_of_heat": 4.0}, {"branch": 4, "at": "q = (0, 1/13, 0)", "equivalent_wavevectors": 2, "frequency_cm-1": 29, "speed_km_per_s": 3.8, "lifetime_ps": 22, "percent_of_heat": 3.6}, {"branch": 3, "at": "q = (1/5, 0, 0)", "equivalent_wavevectors": 2, "frequency_cm-1": 19, "speed_km_per_s": 2.7, "lifetime_ps": 33, "percent_of_heat": 2.6}, {"branch": 2, "at": "q = (1/5, 0, 0)", "equivalent_wavevectors": 2, "frequency_cm-1": 14, "speed_km_per_s": 2.1, "lifetime_ps": 54, "percent_of_heat": 2.6}, {"branch": 2, "at": "q = (0, 0, 1/5)", "equivalent_wavevectors": 2, "frequency_cm-1": 11, "speed_km_per_s": 1.9, "lifetime_ps": 81, "percent_of_heat": 2.5}, {"branch": 2, "at": "q = (1/5, 1/13, 0)", "equivalent_wavevectors": 4, "frequency_cm-1": 18, "speed_km_per_s": 1.9, "lifetime_ps": 25, "percent_of_heat": 1.6}], "heat_capacity_weighted_anharmonic_linewidth_percent_of_frequency": 6.1, "cubic_forces_at_classical_thermal_displacements_percent_of_harmonic": 29, "four_phonon_percent_of_heat_carrying_phonons_scattering": 13, "tunnelling_percent_of_conductivity": 16}, "ground_state": {"method": "r²SCAN", "program": "dft", "energy_above_hull_meV_per_atom": 32, "magnetic_order": "ferromagnetic", "kind_of_order_is_decided_in_this_method": false}, "notes_on_the_results": {"notes": ["The conductivity would be 14% higher without four-phonon scattering, and 3% lower in the relaxation-time approximation.", "Our own correction for the longest sound waves, which phono3py's mesh samples poorly, gives 13% of the conductivity.", "The grains' walls are taken to scatter every phonon. The conductivity in grains includes 0.18 W/(m K) of tunnelling, which was calculated again with the walls' scattering added to the modes' widths. The values by axis within one grain include tunnelling.", "Tunnelling isn't calculated again for the mean values without four-phonon scattering and with one isotope of each element, but is held at 0.18 W/(m K).", "By the fitted force constants, the lowest optical mode at Γ is 22 cm⁻¹, with 60% of its kinetic energy on Se (28% on Se2 and 26% on Se3), 27% on Ga and 12% on Mn; and the lowest mode of the waves that double the cell, at q = (1/2, 0, 1/2), is 21 cm⁻¹, with 67% of its kinetic energy on Se (23% on Se1 and 22% on Se2), 18% on Mn and 14% on Ga. Under 40 cm⁻¹ the fit can be off by tens of cm⁻¹, and can hide a weak instability. A mode can be low because its atoms are heavy, so these shares needn't show which atom is held most loosely.", "At 600 K its phonons are strongly damped. Heat then also shifts their frequencies, which is left out, and can change the value by a third or more.", "A separate calculation of its harmonic spectrum, by frozen waves, found no imaginary mode at its own wavevectors.", "The remaining notes are on the crystal's structure and ground state.", "Started from a learned potential's guess instead, DFT relaxes the crystal into another form, with space group Pnma and 25.40 Å³ per atom, which is 4 meV per atom lower."]}, "run_times": {"this_property": ["Drawing of randomly displaced supercells: 1 s on 4 vCPUs (AMD EPYC).", "r²SCAN single point, 74 runs (spin-polarised): from 54 s (60 atoms, 18 k-points) to 5.4 min (100 atoms, 24 k-points) on 16 vCPUs (AMD EPYC), summing to 2.6 h.", "phono3py and FourPhonon, phonon Boltzmann transport with three-phonon scattering and randomly sampled four-phonon processes, after a fit of force constants to given forces (20 atoms, 325 three-phonon q-points): 3.1 min on 16 vCPUs (AMD EPYC).", "Together these used 42 vCPU-hours."]}}